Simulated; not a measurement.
{"material": "amorphous Al₇₀Hf₁₈Si₁₂ oxynitride with 50% N", "nominal_atomic_percent": {"Al": 30.17, "Hf": 7.76, "N": 28.45, "O": 28.45, "Si": 5.17}, "how_its_cells_were_made": "The learned potential PET-MAD-S 1.6 cooled 6 melts of about 101 atoms (starting temperature 3700 to 4300 K) at 80 to 95 K/ps, with its pressure corrected to DFT's, to 45% of their starting temperature, and then to 300 K in a few ps. VASP, in r²SCAN+rVV10 without spin, then relaxed each glass's atoms and volume at 0 K. Springs kept the hot anions from pairing. So fast a quench leaves more disorder than a real glass has, and the composition may really crystallise or unmix.", "cell": "Number 5 of 6. One cell's values scatter about the glass's.", "atoms_in_the_cell": {"Al": 31, "Hf": 8, "N": 29, "O": 29, "Si": 5}, "structure": {"method": "A learned potential's quench, last relaxed in r²SCAN+rVV10 by our DFT code.", "cubic_cell_side_angstrom": 10.333, "positions_angstrom": {"Al": [[3.45, 7.11, 5.42], [6.02, 7.09, 7.41], [0.48, 9.68, 6.4], [6.07, 10.0, 6.74], [3.38, 0.86, 7.83], [2.57, 4.21, 4.33], [4.88, 2.06, 4.98], [2.03, 1.49, 3.03], [8.59, 1.64, 7.42], [2.95, 10.16, 4.88], [4.19, 4.7, 6.82], [2.59, 6.11, 0.18], [2.19, 0.31, 0.59], [7.42, 4.51, 7.66], [8.32, 8.65, 4.72], [0.14, 9.79, 2.98], [0.83, 4.29, 6.74], [10.12, 3.75, 2.83], [9.41, 6.78, 6.96], [0.78, 6.95, 4.9], [5.76, 8.36, 3.96], [4.71, 0.67, 2.14], [9.71, 1.48, 0.84], [5.45, 2.44, 8.0], [2.33, 3.56, 8.81], [10.24, 6.96, 2.14], [7.34, 1.06, 3.08], [1.99, 9.39, 8.74], [5.49, 5.18, 4.72], [0.27, 1.87, 5.13], [7.78, 5.75, 3.13]], "Hf": [[7.23, 3.08, 0.75], [2.79, 7.69, 2.7], [7.36, 6.36, 10.24], [7.62, 8.97, 1.72], [9.88, 4.59, 9.9], [10.05, 8.08, 9.89], [4.83, 8.34, 10.01], [7.46, 0.18, 9.59]], "N": [[1.15, 0.38, 4.4], [0.81, 0.78, 1.76], [7.18, 4.66, 4.46], [2.23, 4.3, 0.11], [6.68, 5.08, 1.53], [9.32, 6.33, 0.55], [2.41, 6.06, 4.27], [2.49, 4.99, 7.5], [0.22, 6.38, 8.44], [4.01, 6.75, 1.06], [3.76, 1.14, 3.82], [7.93, 4.45, 9.4], [9.3, 1.34, 9.27], [4.95, 1.13, 6.7], [8.07, 3.17, 6.65], [9.39, 3.31, 1.16], [8.07, 8.55, 9.79], [7.55, 7.58, 3.42], [10.23, 1.1, 6.78], [8.06, 0.8, 1.28], [4.93, 6.31, 6.17], [9.26, 2.68, 4.1], [9.73, 8.2, 5.79], [0.88, 8.08, 3.42], [1.83, 1.0, 9.05], [3.88, 8.58, 4.4], [0.55, 3.34, 8.29], [1.73, 3.39, 2.83], [4.26, 3.82, 5.14]], "O": [[2.43, 10.1, 6.66], [1.44, 6.71, 1.31], [2.73, 7.21, 9.04], [0.43, 9.01, 8.08], [6.08, 9.92, 2.97], [5.69, 8.74, 7.9], [6.73, 1.92, 4.6], [6.26, 7.62, 1.11], [5.65, 6.6, 9.08], [3.71, 9.79, 9.01], [10.29, 5.6, 5.91], [5.12, 6.36, 3.4], [6.38, 2.1, 9.44], [7.69, 6.31, 7.28], [5.82, 9.98, 0.35], [6.0, 2.04, 2.08], [1.45, 9.08, 0.05], [2.02, 7.45, 6.48], [4.16, 4.29, 2.04], [5.68, 4.15, 7.62], [3.71, 2.63, 8.3], [8.68, 10.07, 3.65], [6.66, 8.96, 5.44], [3.47, 9.65, 1.61], [1.41, 3.25, 5.45], [9.63, 5.51, 3.09], [7.49, 0.33, 7.51], [3.25, 1.87, 1.23], [9.65, 8.66, 1.62]], "Si": [[2.84, 3.5, 1.48], [0.41, 1.62, 8.4], [1.83, 6.53, 7.84], [7.87, 3.2, 4.95], [5.07, 5.68, 1.86]]}}, "density": {"method": "The volume that VASP's r²SCAN+rVV10 gave after the learned potential's quench.", "known_error": "It was 4% from the measured density (root mean square) in 45 oxide glasses and dense films.", "g_per_cm3": 4.93}, "thermal_conductivity": {"method": "Calculated by the harmonic theory of Allen and Feldman, in r²SCAN+rVV10 without spin, by our plane-wave PAW DFT code. That relaxed the cell's atoms again at its volume, to 0.003 eV/Å, and found its force constants by perturbation theory, at 500 eV and Γ. They were interpolated to 4×4×4 wavevectors, with the long-ranged forces of the Born charges. A mode's diffusivity sums its couplings to the others by the heat flux, and we gave that sum's delta function a Gaussian's standard deviation of 1.5 meV, which is four spacings of the lower half of the modes. The modes have Bose–Einstein statistics, and the structure is frozen at every temperature. Anharmonicity, the long free paths of sound waves, any electrons' heat and a film's interfaces are left out.", "known_error": "It usually reads low, and it failed its check on films. For about 55 bulk oxide glasses at room temperature, it gave a median 0.8 of the measured value, and 0.65 to 1.1 for eight in ten. About a quarter of those were measured as diffusivities, which we multiplied by our own heat capacities. For 19 oxide and nitride films the median was 0.8 too, but that range was 0.5 to 1.6, and it predicted the changes between one laboratory's films no better than assuming none. In–Zn and In–Ga–Zn oxides read 0.45 to 0.75, and no oxide of Hf or Zr could be checked. Other temperatures are nearly unchecked, and the cold values can be much lower still, as Si₃N₄'s was at 100 K.", "at_300_k_w_per_m_k": 1.2, "along_x_y_and_z_at_300_k_w_per_m_k": [1.25, 1.24, 1.12], "by_temperature_w_per_m_k": {"100 K": 0.437, "150 K": 0.704, "200 K": 0.919, "250 K": 1.08, "300 K": 1.2, "400 K": 1.36, "500 K": 1.45, "600 K": 1.51}}, "dielectric_response": {"method": "Perturbation theory in r²SCAN+rVV10 by our DFT code, on a shifted 2×2×2 mesh, with the ions' part from the harmonic modes at Γ. One soft mode can dominate that part in a cell.", "known_error": "These weren't themselves checked against measurements. In 356 oxide cells both constants were a median 2% above those of a method in VASP, whose static constant erred by about 25% against measured oxides. That one was 1.6 to 1.8 times too high for five of nine films with much La or Zr, and only 0.4 to 0.6 of the four highest measured constants, those of Nb₂O₅, SrTa₂O₆, LaLuO₃ and a bismuth borate.", "electronic_dielectric_constant": 4.14, "static_dielectric_constant": 14.3, "mean_born_charges_e": {"Al": 2.8, "Hf": 4.48, "N": -2.56, "O": -2.23, "Si": 3.27}}, "run_times": ["r²SCAN+rVV10 relaxation, perturbation theory with a field and Allen–Feldman sums in our DFT code (102 atoms): 512 s on 16 vCPUs (AMD EPYC)."]}